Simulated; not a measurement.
{"material": "amorphous Ta₀.₆Si₀.₄O₂.₃ on 4H-SiC", "family": "amorphous insulators on GaN and silicon carbide", "design": {"channel": "4H-SiC", "host": "Ta", "guest": "Si", "share": 0.4, "nitrogen": 0}, "what": "one periodic stack of amorphous Ta₀.₆Si₀.₄O₂.₃ and 4H-SiC(0001), with two interfaces", "formula": "Ta18C120H24O81Si132", "method": "Quenched from the melt with the learned potential PET-MAD, and partly relaxed in r²SCAN with the channel's inner planes held. The barriers use this stack's line-up, HSE06 edges for the channel, and dielectric-dependent PBE0 edges for the vibrating glass. The channel is two mirrored halves, whose backs are capped with hydrogen and face each other across a gap.", "check_against_measurements": {"summary": "Barriers for holes were compared with 18 photoemission values from three groups, mostly of simple oxides on GaN. A change of insulator within one group's values was 0.63 eV off, against 1.03 eV for predicting no change, but among the metal oxides alone it was hardly better than predicting no change. Barriers for electrons failed the same check (1.6 eV off, no better than no change), and oxynitrides, the interface's own dipole and the other properties are unchecked.", "properties": {"barrier for holes": {"bar": "missed, with an error in a change of 0.63 eV, where 0.5 was allowed and predicting no change gives 1.03", "least_change_taken_as_resolved": "0.65 eV"}}, "failed": {"barrier for electrons": "an error in a change of 1.63 eV, against a bar of 0.50 and 1.60 for predicting no change"}}, "known_limit": "Against 12 measured cases on GaN and SiC, ten of this method's conduction edges were within about 0.8 eV, as often high as low. MgO's was about 3 eV too low, and that of an oxide of Al and Ti 1.5 eV too high. So a change in the barrier for electrons between insulators was no better than predicting none.", "caveats": ["By our own rule, a cell is partly crystallised if its cations' strongest Bragg peak is over half a perfect crystal's. Glassy ones have 0.15 to 0.4 of it, and some lie between.", "The hybrid's gaps of these glasses can miss those of real films by about 2 eV either way. Silica's is 9.9 eV against a measured 8.9 (Afanas'ev and Stesmans, 2000), and MgO's barriers on GaN are 2.3 eV for holes and 0.1 for electrons, against a measured 1.2 and 2.8 (Supardan and colleagues, 2019)."], "quench_ps": 13.8, "partly_crystallised": false, "strongest_bragg_peak_of_the_cations": 0.257, "barriers_ev": {"electrons": 0.638, "holes": 2.605}, "r2scan_gap_at_one_k_point_ev": 2.532, "largest_force_left_ev_angstrom": 0.049, "structure_from_learned_potential": {"lattice_angstrom": [[9.228, 5.328, 0.0], [-9.228, 5.328, 0.0], [0.0, 0.0, 45.616]], "sites_fractional": [["Si", 0.9949, 0.5001, 0.601], ["Si", 0.1685, 0.8345, 0.6023], ["Si", 0.0026, 0.004, 0.6007], ["Si", 0.1656, 0.3348, 0.6003], ["Si", 0.3328, 0.6689, 0.6003], ["Si", 0.3403, 0.1743, 0.6021], ["Si", 0.4962, 0.4996, 0.5972], ["Si", 0.6633, 0.8306, 0.6005], ["Si", 0.4956, 0.9984, 0.6025], ["Si", 0.6679, 0.3418, 0.5996], ["Si", 0.8303, 0.6736, 0.6025], ["Si", 0.835, 0.1666, 0.6008], ["C", 0.1642, 0.6668, 0.5875], ["C", 0.3326, 0.0028, 0.588], ["C", 0.1702, 0.1697, 0.5872], ["C", 0.3293, 0.5014, 0.5863], ["C", 0.5001, 0.8356, 0.5869], ["C", 0.501, 0.3348, 0.5852], ["C", 0.6658, 0.6677, 0.586], ["C", 0.8324, 0.999, 0.5869], ["C", 0.6664, 0.1687, 0.5892], ["C", 0.8338, 0.5079, 0.587], ["C", 0.001, 0.8356, 0.5888], ["C", 0.9986, 0.335, 0.5867], ["Si", 0.166, 0.6666, 0.546], ["Si", 0.333, 0.0005, 0.5463], ["Si", 0.1676, 0.167, 0.5458], ["Si", 0.3319, 0.5001, 0.5452], ["Si", 0.5001, 0.834, 0.5457], ["Si", 0.5, 0.3329, 0.5448], ["Si", 0.6672, 0.667, 0.5452], ["Si", 0.833, 0.9997, 0.5457], ["Si", 0.6663, 0.1666, 0.5464], ["Si", 0.8335, 0.5021, 0.5457], ["Si", 0.0003, 0.8335, 0.5463], ["Si", 0.9998, 0.3337, 0.5456], ["C", 0.1667, 0.5, 0.5319], ["C", 0.3333, 0.8333, 0.5319], ["C", 0.1667, 1.0, 0.5319], ["C", 0.3333, 0.3333, 0.5319], ["C", 0.5, 0.6667, 0.5319], ["C", 0.5, 0.1667, 0.5319], ["C", 0.6667, 0.5, 0.5319], ["C", 0.8333, 0.8333, 0.5319], ["C", 0.6667, 1.0, 0.5319], ["C", 0.8333, 0.3333, 0.5319], ["C", 0.0, 0.6667, 0.5319], ["C", 0.0, 0.1667, 0.5319], ["Si", 0.1667, 0.5, 0.4904], ["Si", 0.3333, 0.8333, 0.4904], ["Si", 0.1667, 1.0, 0.4904], ["Si", 0.3333, 0.3333, 0.4904], ["Si", 0.5, 0.6667, 0.4904], ["Si", 0.5, 0.1667, 0.4904], ["Si", 0.6667, 0.5, 0.4904], ["Si", 0.8333, 0.8333, 0.4904], ["Si", 0.6667, 1.0, 0.4904], ["Si", 0.8333, 0.3333, 0.4904], ["Si", 0.0, 0.6667, 0.4904], ["Si", 0.0, 0.1667, 0.4904], ["C", 0.1667, 0.6667, 0.4765], ["C", 0.3333, 0.0, 0.4765], ["C", 0.1667, 0.1667, 0.4765], ["C", 0.3333, 0.5, 0.4765], ["C", 0.5, 0.8333, 0.4765], ["C", 0.5, 0.3333, 0.4765], ["C", 0.6667, 0.6667, 0.4765], ["C", 0.8333, 0.0, 0.4765], ["C", 0.6667, 0.1667, 0.4765], ["C", 0.8333, 0.5, 0.4765], ["C", 0.0, 0.8333, 0.4765], ["C", 0.0, 0.3333, 0.4765], ["Si", 0.1667, 0.6667, 0.4352], ["Si", 0.3333, 0.0, 0.4352], ["Si", 0.1667, 0.1667, 0.4352], ["Si", 0.3333, 0.5, 0.4352], ["Si", 0.5, 0.8333, 0.4352], ["Si", 0.5, 0.3333, 0.4352], ["Si", 0.6667, 0.6667, 0.4352], ["Si", 0.8333, 0.0, 0.4352], ["Si", 0.6667, 0.1667, 0.4352], ["Si", 0.8333, 0.5, 0.4352], ["Si", 0.0, 0.8333, 0.4352], ["Si", 0.0, 0.3333, 0.4352], ["C", 1.0, 0.5, 0.4215], ["C", 0.1667, 0.8333, 0.4215], ["C", 0.0, 0.0, 0.4215], ["C", 0.1667, 0.3333, 0.4215], ["C", 0.3333, 0.6667, 0.4215], ["C", 0.3333, 0.1667, 0.4215], ["C", 0.5, 0.5, 0.4215], ["C", 0.6667, 0.8333, 0.4215], ["C", 0.5, 1.0, 0.4215], ["C", 0.6667, 0.3333, 0.4215], ["C", 0.8333, 0.6667, 0.4215], ["C", 0.8333, 0.1667, 0.4215], ["Si", 1.0, 0.5, 0.38], ["Si", 0.1667, 0.8333, 0.38], ["Si", 0.0, 0.0, 0.38], ["Si", 0.1667, 0.3333, 0.38], ["Si", 0.3333, 0.6667, 0.38], ["Si", 0.3333, 0.1667, 0.38], ["Si", 0.5, 0.5, 0.38], ["Si", 0.6667, 0.8333, 0.38], ["Si", 0.5, 1.0, 0.38], ["Si", 0.6667, 0.3333, 0.38], ["Si", 0.8333, 0.6667, 0.38], ["Si", 0.8333, 0.1667, 0.38], ["C", 0.1667, 0.6667, 0.3661], ["C", 0.3333, 0.0, 0.3661], ["C", 0.1667, 0.1667, 0.3661], ["C", 0.3333, 0.5, 0.3661], ["C", 0.5, 0.8333, 0.3661], ["C", 0.5, 0.3333, 0.3661], ["C", 0.6667, 0.6667, 0.3661], ["C", 0.8333, 0.0, 0.3661], ["C", 0.6667, 0.1667, 0.3661], ["C", 0.8333, 0.5, 0.3661], ["C", 0.0, 0.8333, 0.3661], ["C", 0.0, 0.3333, 0.3661], ["H", 0.1667, 0.6667, 0.3427], ["H", 0.3333, 0.0, 0.3427], ["H", 0.1667, 0.1667, 0.3427], ["H", 0.3333, 0.5, 0.3427], ["H", 0.5, 0.8333, 0.3427], ["H", 0.5, 0.3333, 0.3427], ["H", 0.6667, 0.6667, 0.3427], ["H", 0.8333, 0.0, 0.3427], ["H", 0.6667, 0.1667, 0.3427], ["H", 0.8333, 0.5, 0.3427], ["H", 0.0, 0.8333, 0.3427], ["H", 0.0, 0.3333, 0.3427], ["Si", 0.9995, 0.5027, 0.0013], ["Si", 0.1702, 0.8365, 0.0016], ["Si", 0.0098, 0.0075, 0.9988], ["Si", 0.1655, 0.3346, 0.0061], ["Si", 0.3287, 0.6612, 0.0002], ["Si", 0.3356, 0.1703, 0.0025], ["Si", 0.4921, 0.4985, 0.9984], ["Si", 0.666, 0.8369, 0.9971], ["Si", 0.5026, 0.999, 0.9979], ["Si", 0.6645, 0.3378, 0.9994], ["Si", 0.8405, 0.6706, 0.9989], ["Si", 0.8375, 0.1745, 0.9991], ["C", 0.1668, 0.668, 0.0146], ["C", 0.3385, 0.0021, 0.0136], ["C", 0.1679, 0.1678, 0.016], ["C", 0.3338, 0.5018, 0.0159], ["C", 0.4988, 0.8318, 0.0126], ["C", 0.5008, 0.3382, 0.0142], ["C", 0.6672, 0.6682, 0.0103], ["C", 0.8367, 0.0035, 0.0111], ["C", 0.6668, 0.1687, 0.0122], ["C", 0.8325, 0.5016, 0.0139], ["C", 0.0031, 0.8387, 0.0138], ["C", 0.9977, 0.3364, 0.0155], ["Si", 0.1668, 0.6668, 0.0556], ["Si", 0.3349, 0.0001, 0.0552], ["Si", 0.1665, 0.1659, 0.0564], ["Si", 0.3344, 0.501, 0.0562], ["Si", 0.4998, 0.8331, 0.0545], ["Si", 0.5006, 0.3349, 0.0553], ["Si", 0.6666, 0.667, 0.0537], ["Si", 0.8338, 0.0003, 0.0541], ["Si", 0.6665, 0.1668, 0.0544], ["Si", 0.8329, 0.5002, 0.0551], ["Si", 0.0002, 0.8344, 0.0551], ["Si", 0.9985, 0.3337, 0.0562], ["C", 0.1667, 0.5, 0.0689], ["C", 0.3333, 0.8333, 0.0689], ["C", 0.1667, 1.0, 0.0689], ["C", 0.3333, 0.3333, 0.0689], ["C", 0.5, 0.6667, 0.0689], ["C", 0.5, 0.1667, 0.0689], ["C", 0.6667, 0.5, 0.0689], ["C", 0.8333, 0.8333, 0.0689], ["C", 0.6667, 1.0, 0.0689], ["C", 0.8333, 0.3333, 0.0689], ["C", 0.0, 0.6667, 0.0689], ["C", 0.0, 0.1667, 0.0689], ["Si", 0.1667, 0.5, 0.1104], ["Si", 0.3333, 0.8333, 0.1104], ["Si", 0.1667, 1.0, 0.1104], ["Si", 0.3333, 0.3333, 0.1104], ["Si", 0.5, 0.6667, 0.1104], ["Si", 0.5, 0.1667, 0.1104], ["Si", 0.6667, 0.5, 0.1104], ["Si", 0.8333, 0.8333, 0.1104], ["Si", 0.6667, 1.0, 0.1104], ["Si", 0.8333, 0.3333, 0.1104], ["Si", 0.0, 0.6667, 0.1104], ["Si", 0.0, 0.1667, 0.1104], ["C", 0.1667, 0.6667, 0.1242], ["C", 0.3333, 0.0, 0.1242], ["C", 0.1667, 0.1667, 0.1242], ["C", 0.3333, 0.5, 0.1242], ["C", 0.5, 0.8333, 0.1242], ["C", 0.5, 0.3333, 0.1242], ["C", 0.6667, 0.6667, 0.1242], ["C", 0.8333, 0.0, 0.1242], ["C", 0.6667, 0.1667, 0.1242], ["C", 0.8333, 0.5, 0.1242], ["C", 0.0, 0.8333, 0.1242], ["C", 0.0, 0.3333, 0.1242], ["Si", 0.1667, 0.6667, 0.1656], ["Si", 0.3333, 0.0, 0.1656], ["Si", 0.1667, 0.1667, 0.1656], ["Si", 0.3333, 0.5, 0.1656], ["Si", 0.5, 0.8333, 0.1656], ["Si", 0.5, 0.3333, 0.1656], ["Si", 0.6667, 0.6667, 0.1656], ["Si", 0.8333, 0.0, 0.1656], ["Si", 0.6667, 0.1667, 0.1656], ["Si", 0.8333, 0.5, 0.1656], ["Si", 0.0, 0.8333, 0.1656], ["Si", 0.0, 0.3333, 0.1656], ["C", 1.0, 0.5, 0.1793], ["C", 0.1667, 0.8333, 0.1793], ["C", 0.0, 0.0, 0.1793], ["C", 0.1667, 0.3333, 0.1793], ["C", 0.3333, 0.6667, 0.1793], ["C", 0.3333, 0.1667, 0.1793], ["C", 0.5, 0.5, 0.1793], ["C", 0.6667, 0.8333, 0.1793], ["C", 0.5, 1.0, 0.1793], ["C", 0.6667, 0.3333, 0.1793], ["C", 0.8333, 0.6667, 0.1793], ["C", 0.8333, 0.1667, 0.1793], ["Si", 1.0, 0.5, 0.2208], ["Si", 0.1667, 0.8333, 0.2208], ["Si", 0.0, 0.0, 0.2208], ["Si", 0.1667, 0.3333, 0.2208], ["Si", 0.3333, 0.6667, 0.2208], ["Si", 0.3333, 0.1667, 0.2208], ["Si", 0.5, 0.5, 0.2208], ["Si", 0.6667, 0.8333, 0.2208], ["Si", 0.5, 1.0, 0.2208], ["Si", 0.6667, 0.3333, 0.2208], ["Si", 0.8333, 0.6667, 0.2208], ["Si", 0.8333, 0.1667, 0.2208], ["C", 0.1667, 0.6667, 0.2346], ["C", 0.3333, 0.0, 0.2346], ["C", 0.1667, 0.1667, 0.2346], ["C", 0.3333, 0.5, 0.2346], ["C", 0.5, 0.8333, 0.2346], ["C", 0.5, 0.3333, 0.2346], ["C", 0.6667, 0.6667, 0.2346], ["C", 0.8333, 0.0, 0.2346], ["C", 0.6667, 0.1667, 0.2346], ["C", 0.8333, 0.5, 0.2346], ["C", 0.0, 0.8333, 0.2346], ["C", 0.0, 0.3333, 0.2346], ["H", 0.1667, 0.6667, 0.2581], ["H", 0.3333, 0.0, 0.2581], ["H", 0.1667, 0.1667, 0.2581], ["H", 0.3333, 0.5, 0.2581], ["H", 0.5, 0.8333, 0.2581], ["H", 0.5, 0.3333, 0.2581], ["H", 0.6667, 0.6667, 0.2581], ["H", 0.8333, 0.0, 0.2581], ["H", 0.6667, 0.1667, 0.2581], ["H", 0.8333, 0.5, 0.2581], ["H", 0.0, 0.8333, 0.2581], ["H", 0.0, 0.3333, 0.2581], ["O", 0.0017, 0.7324, 0.7417], ["O", 0.7011, 0.0447, 0.9162], ["Si", 0.5586, 0.7619, 0.8389], ["Ta", 0.6332, 0.8905, 0.7135], ["O", 0.6141, 0.6497, 0.8506], ["Si", 0.5551, 0.4746, 0.8443], ["O", 0.2239, 0.0202, 0.9209], ["O", 0.2475, 0.2724, 0.9258], ["O", 0.2978, 0.1477, 0.8721], ["O", 0.5892, 0.218, 0.7814], ["O", 0.8553, 0.2911, 0.6881], ["Ta", 0.5232, 0.6078, 0.7698], ["O", 0.0297, 0.3289, 0.7315], ["O", 0.9637, 0.4841, 0.6365], ["O", 0.6424, 0.3603, 0.6865], ["O", 0.1504, 0.328, 0.9707], ["O", 0.1457, 0.3137, 0.6362], ["O", 0.7492, 0.8425, 0.6884], ["O", 0.5131, 0.9892, 0.9617], ["Ta", 0.9457, 0.3617, 0.8413], ["O", 0.0102, 0.1683, 0.6846], ["O", 0.7905, 0.3553, 0.9177], ["O", 0.0903, 0.406, 0.9209], ["O", 0.5277, 0.7215, 0.8044], ["O", 0.9772, 0.9153, 0.7791], ["Si", 0.7121, 0.7311, 0.6598], ["O", 0.1847, 0.6922, 0.9136], ["Si", 0.0396, 0.7075, 0.8442], ["Ta", 0.8382, 0.0143, 0.879], ["Ta", 0.7728, 0.6519, 0.888], ["O", 0.0477, 0.0313, 0.963], ["O", 0.96, 0.1181, 0.9118], ["O", 0.8201, 0.6929, 0.6388], ["Si", 0.0066, 0.1684, 0.6495], ["O", 0.0627, 0.2173, 0.7799], ["O", 0.5843, 0.4296, 0.8117], ["O", 0.6624, 0.4623, 0.867], ["Ta", 0.5022, 0.3769, 0.6624], ["Ta", 0.1195, 0.6816, 0.7137], ["O", 0.6702, 0.5246, 0.9206], ["O", 0.3119, 0.4924, 0.7779], ["O", 0.5427, 0.7236, 0.7382], ["Ta", 0.2683, 0.45, 0.9422], ["O", 0.7958, 0.0736, 0.7231], ["Si", 0.3653, 0.1083, 0.8996], ["Si", 0.6504, 0.3675, 0.9288], ["O", 0.483, 0.4368, 0.7469], ["O", 0.459, 0.1951, 0.7254], ["Ta", 0.8269, 0.4269, 0.6689], ["O", 0.2326, 0.1558, 0.8126], ["Ta", 0.202, 0.2179, 0.8482], ["O", 0.4723, 0.9753, 0.6377], ["O", 0.6136, 0.58, 0.6763], ["O", 0.3656, 0.3329, 0.6928], ["Ta", 0.0381, 0.6767, 0.9415], ["Ta", 0.3247, 0.8141, 0.6626], ["Si", 0.6898, 0.3671, 0.7997], ["O", 0.8544, 0.2012, 0.9633], ["Ta", 0.4602, 0.0793, 0.7552], ["O", 0.3343, 0.68, 0.6358], ["Si", 0.3838, 0.2981, 0.7263], ["O", 0.2473, 0.8681, 0.7001], ["O", 0.8795, 0.6783, 0.9643], ["O", 0.4223, 0.9992, 0.8898], ["O", 0.6567, 0.8517, 0.9612], ["O", 0.0021, 0.5428, 0.8557], ["O", 0.6718, 0.3685, 0.6354], ["O", 0.277, 0.0064, 0.7703], ["O", 0.8583, 0.2183, 0.8729], ["O", 0.0193, 0.424, 0.8012], ["O", 0.0406, 0.7202, 0.8087], ["Si", 0.5849, 0.9206, 0.9386], ["O", 0.1958, 0.8068, 0.8588], ["O", 0.33, 0.1706, 0.9674], ["O", 0.0016, 0.5138, 0.9651], ["O", 0.5232, 0.9562, 0.7427], ["O", 0.8596, 0.1639, 0.6365], ["O", 0.111, 0.3338, 0.8457], ["O", 0.8128, 0.4924, 0.7797], ["O", 0.9054, 0.7252, 0.8546], ["O", 0.0027, 0.056, 0.8571], ["O", 0.6588, 0.8108, 0.6362], ["O", 0.3729, 0.2055, 0.6375], ["O", 0.4668, 0.7986, 0.9167], ["O", 0.2242, 0.1943, 0.7397], ["Ta", 0.9147, 0.7038, 0.777], ["Ta", 0.8922, 0.2483, 0.9229], ["O", 0.0049, 0.0243, 0.6367], ["O", 0.1819, 0.8276, 0.6382], ["O", 0.1569, 0.5988, 0.7476], ["O", 0.1708, 0.8295, 0.9655], ["O", 0.7227, 0.6768, 0.7749], ["Ta", 0.3335, 0.7988, 0.8862], ["Si", 0.1991, 0.1212, 0.944], ["Si", 0.9269, 0.2157, 0.7078], ["O", 0.6854, 0.9227, 0.8485], ["O", 0.48, 0.488, 0.6321], ["O", 0.3045, 0.6238, 0.9649], ["O", 0.7597, 0.317, 0.8255], ["O", 0.501, 0.2425, 0.9149], ["Ta", 0.1394, 0.0951, 0.7755], ["O", 0.4119, 0.7288, 0.857], ["O", 0.6532, 0.3469, 0.9642], ["O", 0.2101, 0.6282, 0.685], ["Ta", 0.1192, 0.4212, 0.7682], ["O", 0.7695, 0.8248, 0.8956], ["O", 0.9372, 0.5873, 0.6924], ["O", 0.4476, 0.4832, 0.9635], ["O", 0.9429, 0.6961, 0.9087], ["O", 0.5049, 0.8762, 0.6862], ["O", 0.3845, 0.3996, 0.8495]]}, "structure_after_r2scan": {"lattice_angstrom": [[9.228, 5.328, 0.0], [-9.228, 5.328, 0.0], [0.0, 0.0, 45.616]], "sites_fractional": [["Si", 0.9937, 0.4966, 0.6007], ["Si", 0.1671, 0.8314, 0.6019], ["Si", 0.0016, 0.0014, 0.6002], ["Si", 0.1647, 0.3319, 0.6001], ["Si", 0.3318, 0.6656, 0.5999], ["Si", 0.3391, 0.1713, 0.6018], ["Si", 0.4952, 0.4967, 0.5977], ["Si", 0.663, 0.8273, 0.6005], ["Si", 0.4948, 0.9953, 0.6025], ["Si", 0.6672, 0.3393, 0.5995], ["Si", 0.8301, 0.6708, 0.6018], ["Si", 0.8343, 0.1641, 0.6007], ["C", 0.1631, 0.664, 0.5874], ["C", 0.332, 0.0002, 0.588], ["C", 0.1696, 0.1673, 0.587], ["C", 0.3289, 0.4989, 0.5863], ["C", 0.4998, 0.8331, 0.5871], ["C", 0.5005, 0.3328, 0.5852], ["C", 0.6645, 0.6645, 0.586], ["C", 0.831, 0.9964, 0.5869], ["C", 0.6654, 0.1661, 0.5895], ["C", 0.8332, 0.5051, 0.5868], ["C", 0.0007, 0.8336, 0.5885], ["C", 0.9979, 0.3325, 0.5866], ["Si", 0.1657, 0.666, 0.5459], ["Si", 0.3329, 0.0001, 0.5462], ["Si", 0.1677, 0.1667, 0.5457], ["Si", 0.3318, 0.4996, 0.5452], ["Si", 0.5002, 0.8336, 0.5458], ["Si", 0.5, 0.3328, 0.5449], ["Si", 0.6668, 0.6663, 0.5452], ["Si", 0.8326, 0.9992, 0.5457], ["Si", 0.6661, 0.166, 0.5464], ["Si", 0.8333, 0.5017, 0.5456], ["Si", 0.0003, 0.8332, 0.5461], ["Si", 0.9997, 0.3333, 0.5455], ["C", 0.1667, 0.5, 0.5319], ["C", 0.3333, 0.8333, 0.5319], ["C", 0.1667, 1.0, 0.5319], ["C", 0.3333, 0.3333, 0.5319], ["C", 0.5, 0.6667, 0.5319], ["C", 0.5, 0.1667, 0.5319], ["C", 0.6667, 0.5, 0.5319], ["C", 0.8333, 0.8333, 0.5319], ["C", 0.6667, 1.0, 0.5319], ["C", 0.8333, 0.3333, 0.5319], ["C", 0.0, 0.6667, 0.5319], ["C", 0.0, 0.1667, 0.5319], ["Si", 0.1667, 0.5, 0.4904], ["Si", 0.3333, 0.8333, 0.4904], ["Si", 0.1667, 1.0, 0.4904], ["Si", 0.3333, 0.3333, 0.4904], ["Si", 0.5, 0.6667, 0.4904], ["Si", 0.5, 0.1667, 0.4904], ["Si", 0.6667, 0.5, 0.4904], ["Si", 0.8333, 0.8333, 0.4904], ["Si", 0.6667, 1.0, 0.4904], ["Si", 0.8333, 0.3333, 0.4904], ["Si", 0.0, 0.6667, 0.4904], ["Si", 0.0, 0.1667, 0.4904], ["C", 0.1667, 0.6667, 0.4765], ["C", 0.3333, 0.0, 0.4765], ["C", 0.1667, 0.1667, 0.4765], ["C", 0.3333, 0.5, 0.4765], ["C", 0.5, 0.8333, 0.4765], ["C", 0.5, 0.3333, 0.4765], ["C", 0.6667, 0.6667, 0.4765], ["C", 0.8333, 0.0, 0.4765], ["C", 0.6667, 0.1667, 0.4765], ["C", 0.8333, 0.5, 0.4765], ["C", 0.0, 0.8333, 0.4765], ["C", 0.0, 0.3333, 0.4765], ["Si", 0.1667, 0.6667, 0.4352], ["Si", 0.3333, 0.0, 0.4352], ["Si", 0.1667, 0.1667, 0.4352], ["Si", 0.3333, 0.5, 0.4352], ["Si", 0.5, 0.8333, 0.4352], ["Si", 0.5, 0.3333, 0.4352], ["Si", 0.6667, 0.6667, 0.4352], ["Si", 0.8333, 0.0, 0.4352], ["Si", 0.6667, 0.1667, 0.4352], ["Si", 0.8333, 0.5, 0.4352], ["Si", 0.0, 0.8333, 0.4352], ["Si", 0.0, 0.3333, 0.4352], ["C", 1.0, 0.5, 0.4215], ["C", 0.1667, 0.8333, 0.4215], ["C", 0.0, 0.0, 0.4215], ["C", 0.1667, 0.3333, 0.4215], ["C", 0.3333, 0.6667, 0.4215], ["C", 0.3333, 0.1667, 0.4215], ["C", 0.5, 0.5, 0.4215], ["C", 0.6667, 0.8333, 0.4215], ["C", 0.5, 1.0, 0.4215], ["C", 0.6667, 0.3333, 0.4215], ["C", 0.8333, 0.6667, 0.4215], ["C", 0.8333, 0.1667, 0.4215], ["Si", 1.0, 0.5, 0.38], ["Si", 0.1667, 0.8333, 0.38], ["Si", 0.0, 0.0, 0.38], ["Si", 0.1667, 0.3333, 0.38], ["Si", 0.3333, 0.6667, 0.38], ["Si", 0.3333, 0.1667, 0.38], ["Si", 0.5, 0.5, 0.38], ["Si", 0.6667, 0.8333, 0.38], ["Si", 0.5, 1.0, 0.38], ["Si", 0.6667, 0.3333, 0.38], ["Si", 0.8333, 0.6667, 0.38], ["Si", 0.8333, 0.1667, 0.38], ["C", 0.1667, 0.6667, 0.3661], ["C", 0.3333, 0.0, 0.3661], ["C", 0.1667, 0.1667, 0.3661], ["C", 0.3333, 0.5, 0.3661], ["C", 0.5, 0.8333, 0.3661], ["C", 0.5, 0.3333, 0.3661], ["C", 0.6667, 0.6667, 0.3661], ["C", 0.8333, 0.0, 0.3661], ["C", 0.6667, 0.1667, 0.3661], ["C", 0.8333, 0.5, 0.3661], ["C", 0.0, 0.8333, 0.3661], ["C", 0.0, 0.3333, 0.3661], ["H", 0.1667, 0.6667, 0.3427], ["H", 0.3333, 0.0, 0.3427], ["H", 0.1667, 0.1667, 0.3427], ["H", 0.3333, 0.5, 0.3427], ["H", 0.5, 0.8333, 0.3427], ["H", 0.5, 0.3333, 0.3427], ["H", 0.6667, 0.6667, 0.3427], ["H", 0.8333, 0.0, 0.3427], ["H", 0.6667, 0.1667, 0.3427], ["H", 0.8333, 0.5, 0.3427], ["H", 0.0, 0.8333, 0.3427], ["H", 0.0, 0.3333, 0.3427], ["Si", 0.9994, 0.4998, 0.0015], ["Si", 0.1698, 0.8341, 0.0015], ["Si", 0.0094, 0.0055, 0.9989], ["Si", 0.1658, 0.3324, 0.0059], ["Si", 0.3284, 0.6587, 0.0004], ["Si", 0.3354, 0.1675, 0.0023], ["Si", 0.4924, 0.4959, 0.9984], ["Si", 0.6662, 0.8335, 0.9975], ["Si", 0.5031, 0.9959, 0.9977], ["Si", 0.6644, 0.3338, 0.9997], ["Si", 0.8401, 0.6679, 0.9989], ["Si", 0.8375, 0.1711, 0.9992], ["C", 0.1666, 0.6661, 0.0146], ["C", 0.3385, 0.9998, 0.0133], ["C", 0.1683, 0.1661, 0.016], ["C", 0.3339, 0.4995, 0.0159], ["C", 0.4988, 0.8293, 0.0127], ["C", 0.5008, 0.3353, 0.014], ["C", 0.6674, 0.6656, 0.0103], ["C", 0.8364, 0.001, 0.0112], ["C", 0.6671, 0.1659, 0.0121], ["C", 0.832, 0.4988, 0.0138], ["C", 0.0028, 0.8365, 0.0136], ["C", 0.998, 0.3339, 0.0154], ["Si", 0.1668, 0.6665, 0.0556], ["Si", 0.3349, 0.9996, 0.055], ["Si", 0.1666, 0.1657, 0.0563], ["Si", 0.3343, 0.5005, 0.0562], ["Si", 0.4995, 0.8325, 0.0545], ["Si", 0.5003, 0.3344, 0.0552], ["Si", 0.6665, 0.6662, 0.0538], ["Si", 0.8339, 0.9999, 0.0541], ["Si", 0.6664, 0.1662, 0.0544], ["Si", 0.8328, 0.4998, 0.0551], ["Si", 0.0002, 0.8341, 0.055], ["Si", 0.9985, 0.3334, 0.0561], ["C", 0.1667, 0.5, 0.0689], ["C", 0.3333, 0.8333, 0.0689], ["C", 0.1667, 1.0, 0.0689], ["C", 0.3333, 0.3333, 0.0689], ["C", 0.5, 0.6667, 0.0689], ["C", 0.5, 0.1667, 0.0689], ["C", 0.6667, 0.5, 0.0689], ["C", 0.8333, 0.8333, 0.0689], ["C", 0.6667, 1.0, 0.0689], ["C", 0.8333, 0.3333, 0.0689], ["C", 0.0, 0.6667, 0.0689], ["C", 0.0, 0.1667, 0.0689], ["Si", 0.1667, 0.5, 0.1104], ["Si", 0.3333, 0.8333, 0.1104], ["Si", 0.1667, 1.0, 0.1104], ["Si", 0.3333, 0.3333, 0.1104], ["Si", 0.5, 0.6667, 0.1104], ["Si", 0.5, 0.1667, 0.1104], ["Si", 0.6667, 0.5, 0.1104], ["Si", 0.8333, 0.8333, 0.1104], ["Si", 0.6667, 1.0, 0.1104], ["Si", 0.8333, 0.3333, 0.1104], ["Si", 0.0, 0.6667, 0.1104], ["Si", 0.0, 0.1667, 0.1104], ["C", 0.1667, 0.6667, 0.1242], ["C", 0.3333, 0.0, 0.1242], ["C", 0.1667, 0.1667, 0.1242], ["C", 0.3333, 0.5, 0.1242], ["C", 0.5, 0.8333, 0.1242], ["C", 0.5, 0.3333, 0.1242], ["C", 0.6667, 0.6667, 0.1242], ["C", 0.8333, 0.0, 0.1242], ["C", 0.6667, 0.1667, 0.1242], ["C", 0.8333, 0.5, 0.1242], ["C", 0.0, 0.8333, 0.1242], ["C", 0.0, 0.3333, 0.1242], ["Si", 0.1667, 0.6667, 0.1656], ["Si", 0.3333, 0.0, 0.1656], ["Si", 0.1667, 0.1667, 0.1656], ["Si", 0.3333, 0.5, 0.1656], ["Si", 0.5, 0.8333, 0.1656], ["Si", 0.5, 0.3333, 0.1656], ["Si", 0.6667, 0.6667, 0.1656], ["Si", 0.8333, 0.0, 0.1656], ["Si", 0.6667, 0.1667, 0.1656], ["Si", 0.8333, 0.5, 0.1656], ["Si", 0.0, 0.8333, 0.1656], ["Si", 0.0, 0.3333, 0.1656], ["C", 1.0, 0.5, 0.1793], ["C", 0.1667, 0.8333, 0.1793], ["C", 0.0, 0.0, 0.1793], ["C", 0.1667, 0.3333, 0.1793], ["C", 0.3333, 0.6667, 0.1793], ["C", 0.3333, 0.1667, 0.1793], ["C", 0.5, 0.5, 0.1793], ["C", 0.6667, 0.8333, 0.1793], ["C", 0.5, 1.0, 0.1793], ["C", 0.6667, 0.3333, 0.1793], ["C", 0.8333, 0.6667, 0.1793], ["C", 0.8333, 0.1667, 0.1793], ["Si", 1.0, 0.5, 0.2208], ["Si", 0.1667, 0.8333, 0.2208], ["Si", 0.0, 0.0, 0.2208], ["Si", 0.1667, 0.3333, 0.2208], ["Si", 0.3333, 0.6667, 0.2208], ["Si", 0.3333, 0.1667, 0.2208], ["Si", 0.5, 0.5, 0.2208], ["Si", 0.6667, 0.8333, 0.2208], ["Si", 0.5, 1.0, 0.2208], ["Si", 0.6667, 0.3333, 0.2208], ["Si", 0.8333, 0.6667, 0.2208], ["Si", 0.8333, 0.1667, 0.2208], ["C", 0.1667, 0.6667, 0.2346], ["C", 0.3333, 0.0, 0.2346], ["C", 0.1667, 0.1667, 0.2346], ["C", 0.3333, 0.5, 0.2346], ["C", 0.5, 0.8333, 0.2346], ["C", 0.5, 0.3333, 0.2346], ["C", 0.6667, 0.6667, 0.2346], ["C", 0.8333, 0.0, 0.2346], ["C", 0.6667, 0.1667, 0.2346], ["C", 0.8333, 0.5, 0.2346], ["C", 0.0, 0.8333, 0.2346], ["C", 0.0, 0.3333, 0.2346], ["H", 0.1667, 0.6667, 0.2581], ["H", 0.3333, 0.0, 0.2581], ["H", 0.1667, 0.1667, 0.2581], ["H", 0.3333, 0.5, 0.2581], ["H", 0.5, 0.8333, 0.2581], ["H", 0.5, 0.3333, 0.2581], ["H", 0.6667, 0.6667, 0.2581], ["H", 0.8333, 0.0, 0.2581], ["H", 0.6667, 0.1667, 0.2581], ["H", 0.8333, 0.5, 0.2581], ["H", 0.0, 0.8333, 0.2581], ["H", 0.0, 0.3333, 0.2581], ["O", 0.9969, 0.7108, 0.7427], ["O", 0.7016, 0.0289, 0.916], ["Si", 0.5567, 0.743, 0.8398], ["Ta", 0.6301, 0.8741, 0.713], ["O", 0.6122, 0.6301, 0.8514], ["Si", 0.551, 0.4543, 0.8448], ["O", 0.2187, 0.0125, 0.9212], ["O", 0.249, 0.2693, 0.9255], ["O", 0.302, 0.1339, 0.8721], ["O", 0.5897, 0.1987, 0.7822], ["O", 0.8683, 0.2977, 0.6892], ["Ta", 0.5255, 0.591, 0.7703], ["O", 0.0289, 0.3037, 0.7328], ["O", 0.9627, 0.4786, 0.6362], ["O", 0.6424, 0.3477, 0.6865], ["O", 0.1515, 0.3264, 0.9703], ["O", 0.1445, 0.3095, 0.636], ["O", 0.7506, 0.8317, 0.6882], ["O", 0.5152, 0.9829, 0.9615], ["Ta", 0.9455, 0.3438, 0.8413], ["O", 0.0089, 0.1591, 0.6842], ["O", 0.786, 0.3369, 0.9172], ["O", 0.0891, 0.3954, 0.9203], ["O", 0.5262, 0.7027, 0.8053], ["O", 0.9771, 0.897, 0.7798], ["Si", 0.713, 0.7234, 0.6592], ["O", 0.1848, 0.6808, 0.9143], ["Si", 0.0419, 0.689, 0.8446], ["Ta", 0.8359, 0.9965, 0.8799], ["Ta", 0.7709, 0.6332, 0.8878], ["O", 0.0472, 0.0292, 0.9632], ["O", 0.9609, 0.1041, 0.9124], ["O", 0.8223, 0.6894, 0.6382], ["Si", 0.0058, 0.1638, 0.6491], ["O", 0.0665, 0.2007, 0.7811], ["O", 0.5809, 0.4082, 0.8125], ["O", 0.6567, 0.4407, 0.8678], ["Ta", 0.5026, 0.3678, 0.6623], ["Ta", 0.1171, 0.6677, 0.7131], ["O", 0.6704, 0.5098, 0.9208], ["O", 0.3123, 0.4775, 0.7775], ["O", 0.5499, 0.707, 0.7386], ["Ta", 0.2709, 0.4481, 0.9422], ["O", 0.7864, 0.0635, 0.7209], ["Si", 0.363, 0.0938, 0.9005], ["Si", 0.6495, 0.3522, 0.9292], ["O", 0.4875, 0.4189, 0.7481], ["O", 0.4613, 0.1765, 0.7261], ["Ta", 0.8285, 0.4231, 0.6688], ["O", 0.2333, 0.1329, 0.8135], ["Ta", 0.1998, 0.1976, 0.8485], ["O", 0.4702, 0.969, 0.638], ["O", 0.618, 0.5709, 0.6757], ["O", 0.3703, 0.3207, 0.6939], ["Ta", 0.0364, 0.6704, 0.9423], ["Ta", 0.3222, 0.8071, 0.6617], ["Si", 0.6878, 0.3472, 0.8006], ["O", 0.856, 0.1941, 0.9633], ["Ta", 0.4605, 0.0595, 0.7558], ["O", 0.3314, 0.6728, 0.6355], ["Si", 0.388, 0.2811, 0.727], ["O", 0.246, 0.8551, 0.6999], ["O", 0.8791, 0.6739, 0.9641], ["O", 0.4185, 0.9827, 0.8915], ["O", 0.6573, 0.8432, 0.9616], ["O", 0.0089, 0.5259, 0.8559], ["O", 0.671, 0.3657, 0.6354], ["O", 0.277, 0.9881, 0.7705], ["O", 0.8593, 0.2009, 0.8731], ["O", 0.015, 0.4038, 0.8012], ["O", 0.0459, 0.7023, 0.8091], ["Si", 0.5847, 0.9096, 0.939], ["O", 0.1963, 0.7935, 0.8594], ["O", 0.3285, 0.1665, 0.9672], ["O", 0.0007, 0.5075, 0.9651], ["O", 0.5187, 0.9342, 0.7426], ["O", 0.8588, 0.1613, 0.6366], ["O", 0.1085, 0.3124, 0.845], ["O", 0.8111, 0.4737, 0.7808], ["O", 0.9019, 0.6998, 0.8539], ["O", 0.001, 0.0365, 0.8581], ["O", 0.6577, 0.8039, 0.6362], ["O", 0.3715, 0.199, 0.6373], ["O", 0.4675, 0.7839, 0.9173], ["O", 0.2281, 0.1784, 0.7406], ["Ta", 0.9153, 0.6856, 0.7782], ["Ta", 0.8941, 0.2364, 0.9229], ["O", 0.0037, 0.0202, 0.6362], ["O", 0.1799, 0.822, 0.6379], ["O", 0.1523, 0.5771, 0.7466], ["O", 0.171, 0.8257, 0.9653], ["O", 0.7224, 0.6582, 0.7772], ["Ta", 0.3324, 0.7831, 0.8871], ["Si", 0.1974, 0.1179, 0.9439], ["Si", 0.9251, 0.2047, 0.7074], ["O", 0.684, 0.9046, 0.849], ["O", 0.4762, 0.4807, 0.6326], ["O", 0.3033, 0.6191, 0.9651], ["O", 0.7581, 0.2994, 0.8266], ["O", 0.4983, 0.2278, 0.9158], ["Ta", 0.1404, 0.0766, 0.7762], ["O", 0.4104, 0.7093, 0.858], ["O", 0.6533, 0.337, 0.9643], ["O", 0.2009, 0.6135, 0.6838], ["Ta", 0.119, 0.4046, 0.7683], ["O", 0.7699, 0.8072, 0.8958], ["O", 0.9358, 0.5879, 0.6914], ["O", 0.4478, 0.4798, 0.9634], ["O", 0.9428, 0.6786, 0.9079], ["O", 0.4989, 0.8521, 0.6858], ["O", 0.3801, 0.3829, 0.849]]}, "definitions": "The barrier for holes is the channel's valence edge less the insulator's, and that for electrons is the insulator's conduction edge less the channel's. By our own rule, the glass's valence edge passes over one filled level for every 20 anions, which in oxides usually puts it 0.2 to 0.7 eV under the highest, and with nitrogen can put it further. Its conduction edge passes over up to as many empty levels that are spread over fewer than ten atoms.", "run_times": ["r²SCAN and HSE06 on the channel's crystal (8 atoms): 8 s on 16 vCPUs (Intel Xeon).", "melt, quench and vibrations of the glass with PET-MAD, 6 runs (99 atoms): 1,942 to 2,043 s each on 4 vCPUs (AMD EPYC).", "r²SCAN relaxation of the glass in the DFT code, 6 runs (99 atoms): 217 to 488 s each on 16 vCPUs (AMD EPYC, Intel Xeon).", "levels of the glass in the DFT code, once with HSE06 and twice with dielectric-dependent PBE0, 6 runs (99 atoms): 219 to 528 s each on 16 vCPUs (AMD EPYC, Intel Xeon).", "melt and quench of the insulator on the channel with PET-MAD, 10 runs (279 atoms): 925 to 2,031 s each on 16 vCPUs (AMD EPYC, Intel Xeon).", "r²SCAN relaxation of the stack in the DFT code, 10 runs (375 atoms): 217 to 557 s each on 16 vCPUs (AMD EPYC, Intel Xeon)."]}